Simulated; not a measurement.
{"formula": "CsRbPb2As2", "space_group": "P3m1", "property": "refractive index and optical absorption", "method": {"name": "r²SCAN with spin–orbit coupling, by independent particles, with the shift that would give HSE06's gap without the coupling, and without excitons, local fields or phonons", "program": "dft", "known_error": "In our tests it missed 15 measured gaps of compounds of Tl, Pb or Bi by 0.4 eV on average, mostly too low, and eight refractive indices were 4% too high."}, "notes": ["Each transition is smeared by 0.1 eV, which limits how well an onset is placed.", "The remaining notes are on the crystal's structure and ground state.", "The ground state's two gaps alone don't show whether spin–orbit coupling has inverted the bands.", "Without spin–orbit coupling, the gap in r²SCAN+rVV10 of a compound of Pb, Bi or Po can be far wider than the real one, as it is in PbTe and Bi₂Te₃.", "With spin–orbit coupling a gap in r²SCAN+rVV10 is usually too narrow, unless the bands are inverted, so it needn't be nearer the real one than the gap without."], "caution": "Some of these results are doubtful; see the notes after them.", "structure": {"cell": {"a": 4.326, "c": 13.276}, "sites": [["Cs", "1a", 0, 0, 0], ["Rb", "1b", "1/3", "2/3", 0.5009], ["Pb", "1c", "2/3", "1/3", 0.2314], ["Pb", "1c", "2/3", "1/3", 0.7169], ["As", "1a", 0, 0, 0.3319], ["As", "1b", "1/3", "2/3", 0.8171]], "relaxed_in": "r²SCAN+rVV10", "starting_structure": "a calculated one from the Open Quantum Materials Database"}, "values": {"refractive_index_at_long_wavelengths": 3.39, "electronic_permittivity": 11.5, "refractive_index_at_589_nm": 3.5, "refractive_index_at_589_nm_by_polarisation": {"across c": 3.79, "along c": 2.86}, "birefringence_at_long_wavelengths": 0.622, "birefringence_at_589_nm": 0.925, "abbe_number": null, "onset_of_direct_absorption_at_1_per_μm_eV": 0.54, "onset_above_band_gap_eV": 0.07, "onset_of_direct_absorption_at_10_per_μm_eV": 1.51, "direct_absorption_at_589_nm_per_μm": 22, "efficiency_of_an_ideal_solar_cell_0.5_μm_thick_by_direct_absorption_percent": 12.1}, "ground_state": {"method": "r²SCAN+rVV10", "program": "dft", "energy_above_hull_meV_per_atom": 10, "magnetic_order": "none"}, "notes_on_the_results": {"notes": ["Every transition is moved up by 0.09 eV, which without the coupling would make the least direct gap 0.87 eV, as in HSE06. The coupling narrows r²SCAN's least direct gap by 0.33 eV, to 0.44 eV, which the shift makes 0.54 eV. It narrows r²SCAN's band gap by 0.23 eV, and the same change turns the 0.69 eV in HSE06 into 0.46 eV.", "Up to 8 eV, the mean ε₂, smoothed by 0.1 eV, has a peak of 15 at 3.3 eV.", "Light of 589 nm lies above the direct gap, so the index there is the real part of a complex one, which we haven't tested and which can change fast with the wavelength. The mean index doesn't rise from 656 nm to 486, where it is 3.63 and 3.49, so it has no Abbe number.", "Sunlight (AM1.5G) offers 66.8 mA/cm² above the band gap of 0.46 eV, of which a film 500 nm thick on a mirror, with no reflection at its front, absorbs 63.0 by direct transitions. With only the radiative loss of a perfect absorber with that gap, a film's efficiency would be 12.1%.", "Without the coupling, by the same functional and shift, absorption would reach 1 per μm at 0.87 eV, which is 0.18 eV above its band gap of 0.69 eV; at 589 nm the absorption would be 23 per μm and the index 3.64; a film's efficiency would be 19.6%.", "The coupling could be strong enough here to have inverted the bands, which this crystal's symmetry wouldn't show. If it has, this isn't an ordinary insulator's spectrum."]}, "run_times": {"this_property": ["r²SCAN single point, 2 runs (6 atoms): 5 s (54 k-points) and 9 s (225 k-points) on 4 vCPUs (AMD EPYC).", "r²SCAN single point with band energies, 5 runs (6 atoms, 144 k-points): from 7 s (bands at 15 k-points) to 19 s (bands at 80 k-points) on 4 vCPUs, summing to 61 s.", "HSE06 single point with band energies (6 atoms, 98 k-points, bands at 4 k-points): 40 s on 16 vCPUs (AMD EPYC).", "r²SCAN+SOC single point with band energies (6 atoms, 98 k-points, with a search for the band edges over many further k-points): 7 s on 16 vCPUs (AMD EPYC).", "r²SCAN+SOC ground state and band symmetries (6 atoms, 72 k-points): 14 s on 16 vCPUs (AMD EPYC).", "r²SCAN+SOC single point with independent-particle optics (6 atoms, 225 k-points, 6,075-point k-mesh for the optics, 152 bands): 9.3 min on 16 vCPUs (Intel Xeon).", "r²SCAN single point with independent-particle optics (6 atoms, 225 k-points, 6,075-point k-mesh for the optics, 76 bands): 54 s on 16 vCPUs (AMD EPYC).", "r²SCAN single point with independent-particle optics (6 atoms, 192 k-points, 76 bands, k·p interpolation between the k-points): 38 s on 4 vCPUs (Intel Xeon).", "Together these used 3.1 vCPU-hours."]}}